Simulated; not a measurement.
{"title": "A matched pair for the selective deposition of Mo: MoCl₅, with aniline as the inhibitor, on TiN(100) and on Al₂O₃", "precursor": "MoCl₅ [molybdenum pentachloride]", "inhibitor": "aniline", "co-reactant": "H₂ [hydrogen]", "series": ["Selective deposition: each precursor, after aniline, on two surfaces. The first is bare TiN(100), and the second is amorphous Al₂O₃ with 7.2 OH per nm²", "Selective deposition: MoCl₅ [molybdenum pentachloride], after each inhibitor, on two surfaces. The first is bare TiN(100), and the second is amorphous Al₂O₃ with 7.2 OH per nm²"], "method": "Plane-wave PAW DFT, on periodic slabs. Learned potentials quenched any glass and proposed the poses and paths, and r²SCAN+rVV10 refined the lowest, so it gives the structures, bond lengths and charges. The other functionals' energies are single points on those structures, with hybrids only where the slab has a gap. A lower pose or path may exist, and only a few sorts of first reaction were searched. On a layer those were up to three sorts at what is left of the surface, and one attack on the inhibitor.", "known_errors": "Such calculations failed our test of whether they predict a measured selectivity. A kinetic rule, which we fixed beforehand, turned their energies into a call of growth on one surface, on the other, or with no selectivity. It was right for 22 of 50 published cases (44%), where always saying “no selectivity” is right for 25. Of the 25 selective cases it got 6 and had 3 backwards, and it called 9 of the other 25 selective. Where all the functionals agreed it was right for 19 of 38. On 24 further cases it got 11, as does that same guess. This tests the slabs, the energies and that rule together, and says nothing of any one energy's accuracy. The simpler comparisons of rates that are given here weren't tested themselves, and neither they nor the methods' agreement should be read as a forecast of whether or where a film grows. Each surface is one small, ideal patch, which is taken to stay as it is. A rate is that of the most reactive site that was found, however scarce, so a face with few such sites can seem as reactive as one with many. Steps, grain boundaries, dirt, later reactions, the precursor's decomposition in the gas and the growth of nuclei are left out, so a ratio of first steps' rates isn't a film's selectivity. This method's transition states missed our check against measurements: r²SCAN+rVV10 put 18 of 19, mostly of small molecules on silicon and metals, lower against the gas than experiments do, and was off by 0.38 eV on average (76% of their mean size, or 3.7 decades in a rate at 250 °C), and rev-vdW-DF2 by 0.30 eV (59%). A second check judged r²SCAN+rVV10's mean errors by pass marks that we fixed beforehand. Its measurements are mostly of small molecules, and its desorptions mostly of weakly bound ones, near 200 K. The 55 free-energy barriers to desorption from metals were 22% off, mostly too high, which passes, but is no better than guessing one value for all (rev-vdW-DF2 was 30% off, mostly too low, and misses). Without Au and Ag r²SCAN+rVV10's error is 32%, which would miss. The 31 on bare oxides and graphite were 18% off, which passes (rev-vdW-DF2 was 29% off, and misses). The 20 prefactors of desorption were 1.5 decades off, mostly too high, which only just passes, but is no better than guessing one value for all. The 16 free-energy barriers to a first reaction on metals were 26% off, mostly too low, which misses (rev-vdW-DF2 was 26% off, mostly too low, and misses). The 14 free-energy barriers to a layer's decomposition on metals were 51% off, mostly too high, which misses, and is no better than guessing one value for all (rev-vdW-DF2 was 50% off, and misses). The worst was four times too high, in a perfect layer that left its fragments no free site, and 3 more layers gave no value. The 10 chances that a precursor reacts at a collision were 4.2 decades off, too high in 8, which misses, and is no better than guessing one value for all (rev-vdW-DF2 was 4.0 decades off, too high in 8, and misses). About half of those references are our estimates from the dose that saturates a face, whereas the calculation is for its best site. The 12 chances that H₂ or CH₄ reacts at a collision with a metal were 1.6 decades off, too high in 12, which passes (rev-vdW-DF2 was 1.0 decades off, too high in 10, and passes). The 43 full layers' densities were 27% off, which misses. On metals the outcome was right for 42 of 43 molecules that react on heating, and 18 of 27 that leave whole, which misses. Another 5 of its slowest cases hadn't ended. No rate was checked for a precursor of Mo, Ru or Hf, on a native oxide, or for any precursor on a layer. The Al₂O₃ slab isn't in its lowest form. The values here count from the slab as it was prepared, unless they say otherwise.", "definitions": "Energies are electronic ones, in eV, with no zero-point term. A binding energy, a top and a reaction energy count from the surface and the molecule apart, and are negative where they lie lower. A reaction's top is its highest saddle, or what stands in for one, and its products may lie higher still. Its barrier is that top above the whole molecule's bound state, as it's given. No barrier was searched between that state and the gas or a path's start, so the desorption barrier is taken as the binding's size. A reaction's values are those of the site where its path was followed, and its product may lie lower at another. A table of the fastest reaction's rates takes each method's own fastest at each temperature. But on a layer each reaction's way in from the gas was followed too, and gives the top where it's the harder step. A layer's loss counts from the intact layer, with any co-reactant apart. It's that of one of the better-held molecules, so a weaker one may go sooner, and the last ones later. A method that has no value for it is given r²SCAN+rVV10's in the fates. Those and the uptakes are a freshly dosed layer's, before any co-reactant. A star marks what is bound to the surface, and ·H a molecule or ligand that has taken up a hydrogen.", "rates": {"about": "Rates are by transition-state theory, from each named method's energies on r²SCAN+rVV10's structures, with a value for each temperature. The spread is the range of the methods' logarithms. rev-vdW-DF2 and optB88-vdW are close kin, so their agreement shows little. Gases are ideal, with their translation, rigid rotation, symmetry number and spin. Calculated vibrations are r²SCAN+rVV10's harmonic ones, of the whole molecule and of the surface's light atoms that it engages. A small imaginary one counts as real, and any under 50 cm⁻¹ is raised to that. Vibrations from the clean face are r²SCAN+rVV10's harmonic ones for the same sort of state without the inhibitor, so they leave out any entropy that crowding takes. Estimated vibrations come from a rule of ours, which turns a gas's rigid motions into soft vibrations and is fitted to calculated ones, so their prefactors are only typical ones. On 919 calculated states, most of them outside that fit, it misses the free energy's thermal part by 12% on average (about 13-fold in a rate at 280 °C), and by far more with bulky ligands, so it's shifted to match a like calculated state where there is one. Every site is taken to cover 0.2 nm², to match the calculated one, to ignore its neighbours and to trap each molecule that strikes it while it's empty. Desorption follows from that by detailed balance. “At once” marks a constant over kT/h, about 10¹³ s⁻¹, where this theory fails and no spread is given. A reaction's rate is how fast an unreacted site is converted for good, if that were its only reaction. A product can fall back until its by-product leaves, or until a further step uses it up, which is assumed to take a second. Only the time that a site spends unreacted is counted, so a rate can exceed that step's. A layer's group that leaves as a molecule counts as lost only once it's in the gas. An H atom that splits off an arriving molecule on a metal is assumed not to return. The rate includes the wait for a molecule, so it can't exceed the collisions, and methods that all reach that limit may still differ on the barrier. Tunnelling, other conformers and a weakly bound molecule's free gliding are left out, so the spread isn't the whole error. These are single steps on an ideal face, and not rates of growth.", "celsius": [250, 400, 550], "pressures_Pa": {"precursor": 10, "inhibitor": 100, "co-reactant": 100}}, "surfaces": {"TiN(100)": {"is": "bare TiN(100)", "work_function_eV": {"r²SCAN+rVV10": 2.79}}, "Al₂O₃": {"is": "amorphous Al₂O₃ with 7.2 OH per nm²", "note": "This is one patch of 1.1 nm² of one glass, whose sites differ from each other and from other patches'.", "its_form_here": "These are the values of another form of the surface, 0.15 eV below the prepared one in r²SCAN+rVV10, to which it relaxed once a molecule was taken off.", "slab's_band_edges_from_the_vacuum_eV": {"r²SCAN+rVV10": {"highest_filled": -6.02, "lowest_empty": -1.62}, "HSE06-D3(BJ)": {"highest_filled": -6.81, "lowest_empty": -1.44}}}}, "precursor_on_the_clean_surfaces": {"TiN(100)": {"cell": "1.16 nm², 104 atoms before the gas, 3×3 k-points and 510 eV", "whole_molecule": {"held_by": "4 bonds between its Cl and the face's Ti and 1 bond between its Mo and the face's N", "shortest_distances_Å": {"its Cl to the face's Ti": 2.42, "its Mo to the face's N": 2.23}, "its_most_stretched_bond": "Mo–Cl, by 10%", "bader_charge_of_the_bound_molecule_e": -1.43, "binding_energy_eV": {"r²SCAN+rVV10": -6.57, "rev-vdW-DF2": -5.69, "optB88-vdW": -5.89, "spread": "0.88 eV (13%)"}, "vibrations": "calculated", "desorption": {"log10_prefactor_per_second_at_400_C": 18.9, "log10_rate_constant_per_second": {"r²SCAN+rVV10": [-43.1, -29.3, -20.5], "rev-vdW-DF2": [-34.6, -22.7, -15.1], "optB88-vdW": [-36.6, -24.2, -16.4], "spread": [8.5, 6.6, 5.4]}}}, "fastest_reaction_by_r²SCAN+rVV10_at_400_C": {"equation": "MoCl₅ → MoCl₄* + Cl*", "doubts": ["Some of these results are doubtful; see the notes after them."], "sort": "scission of its Mo–Cl bond", "lengths_at_its_top_Å": {"Mo–Cl, parting": 3.46}, "bader_charge_of_the_gas's_atoms_at_its_end_e": -1.78, "reaction_energy_eV": {"r²SCAN+rVV10": -6.79, "rev-vdW-DF2": -5.97, "optB88-vdW": -6.19, "spread": "0.82 eV (12%)"}, "vibrations": "calculated", "log10_prefactor_per_second_at_400_C": 12.8, "notes_on_the_results": {"doubts": ["By r²SCAN+rVV10 at 400 °C its product mostly falls back, so its rate rests on the assumed further step, and would be higher if that is quicker."]}}}}, "inhibitor_on_the_clean_surfaces": {"TiN(100)": {"cell": "1.16 nm², 104 atoms before the gas, 3×3 k-points and 510 eV", "whole_molecule": {"held_by": "1 bond between its N and the face's Ti", "shortest_distances_Å": {"its N to the face's Ti": 2.37}, "bader_charge_of_the_bound_molecule_e": -0.05, "binding_energy_eV": {"r²SCAN+rVV10": -1.35, "rev-vdW-DF2": -1.16, "optB88-vdW": -1.31, "spread": "0.19 eV (14%)"}, "vibrations": "calculated", "desorption": {"log10_prefactor_per_second_at_400_C": 17.4, "log10_rate_constant_per_second": {"r²SCAN+rVV10": [5.7, 8.3, 9.9], "rev-vdW-DF2": [7.5, 9.7, 11.1], "optB88-vdW": [6.0, 8.6, 10.2], "spread": [1.8, 1.4, 1.2]}}}, "fastest_reaction_by_r²SCAN+rVV10_at_400_C": {"equation": "aniline → NHPh* + H*, by N–H scission, with the H going to the face's N", "doubts": ["Some of these results are doubtful; see the notes after them."], "sort": "scission of its N–H bond at the face's N", "lengths_at_its_top_Å": {"N–H, parting": 1.37, "H–N, forming": 1.25}, "bader_charge_of_the_gas's_atoms_at_its_end_e": -0.31, "reaction_energy_eV": {"r²SCAN+rVV10": -0.71, "rev-vdW-DF2": -0.42, "optB88-vdW": -0.57, "spread": "0.29 eV (41%)"}, "vibrations": "calculated and estimated", "log10_prefactor_per_second_at_400_C": 12.8, "notes_on_the_results": {"doubts": ["By r²SCAN+rVV10 at 400 °C its H could return within a second, so its rate holds only if that H is carried off."]}}, "other_reactions": [{"equation": "aniline → C₆H₆N* + H*, by C–H scission, on the face's metal atoms", "doubts": ["Some of these results are doubtful; see the notes after them."], "r²SCAN+rVV10": {"reaction_energy_eV": -0.55}, "notes_on_the_results": {"doubts": ["Its reaction energy is that of a lower form of the product, to which no way was calculated."]}}, {"equation": "aniline → C₆H₆N* + H*, by C–H scission, with the H going to the face's N", "r²SCAN+rVV10": {"reaction_energy_eV": -0.03}, "notes_on_the_results": {"doubts": ["At 400 °C its product mostly falls back."]}}]}, "Al₂O₃": {"whole_molecule": {"held_by": "1 bond between its N and the face's Al", "shortest_distances_Å": {"its N to the face's Al": 2.1}, "its_most_stretched_bond": "N–C, by 3%", "bader_charge_of_the_bound_molecule_e": 0.04, "binding_energy_eV": {"r²SCAN+rVV10": -1.44, "rev-vdW-DF2": -1.32, "optB88-vdW": -1.52, "HSE06-D3(BJ)": -1.51, "ωB97M-V": -1.55, "spread": "0.23 eV (16%)"}, "vibrations": "calculated", "desorption": {"log10_prefactor_per_second_at_400_C": 17.8, "log10_rate_constant_per_second": {"r²SCAN+rVV10": [5.4, 8.2, 10.0], "rev-vdW-DF2": [6.6, 9.1, 10.7], "optB88-vdW": [4.7, 7.6, 9.5], "HSE06-D3(BJ)": [4.8, 7.7, 9.6], "ωB97M-V": [7.5, 9.3]}}}, "fastest_reaction_by_r²SCAN+rVV10_at_400_C": {"equation": "OH* + aniline → NHPh* + H₂O", "sort": "condensation of its N–H with the face's O–H group", "lengths_at_its_top_Å": {"N–H, parting": 1.31, "H–O, forming": 1.21, "Al–N, forming": 1.96}, "reaction_energy_with_the_by_product_in_the_gas_eV": {"r²SCAN+rVV10": 0.28, "rev-vdW-DF2": 0.31, "optB88-vdW": 0.21, "HSE06-D3(BJ)": 0.16, "ωB97M-V": 0.24, "spread": "0.15 eV (54%)"}, "the_same_with_the_product_settled_to_a_lower_form_which_the_rates_do_not_use_eV": {"r²SCAN+rVV10": 0.14, "rev-vdW-DF2": 0.18, "optB88-vdW": 0.05, "HSE06-D3(BJ)": -0.06, "ωB97M-V": 0.05, "spread": "0.24 eV (171%)"}, "desorption_barrier_of_the_by_product_eV": {"r²SCAN+rVV10": 0.61, "rev-vdW-DF2": 0.57, "optB88-vdW": 0.6, "HSE06-D3(BJ)": 0.6, "ωB97M-V": 0.57, "spread": "0.04 eV (7%)"}, "vibrations": "calculated", "log10_prefactor_per_second_at_400_C": 12.6}, "other_reactions": [{"equation": "aniline → NHPh* + H*, by N–H scission", "r²SCAN+rVV10": {"reaction_energy_eV": -0.71}, "notes_on_the_results": {"doubts": ["At 400 °C its product mostly falls back."]}}]}}, "inhibitor_layers": {"TiN(100)": {"form": "a layer of C₆H₆N from aniline, held by N–Ti bonds (aniline → C₆H₆N* + ½ H₂)", "doubts": ["Some of these results are doubtful; see the notes after them."], "molecules_in_the_cell": 8, "height_Å": 6.5, "bonds_to_the_face": {"N–Ti": {"for_each_molecule": 1.0, "mean_Å": 1.97}}, "share_of_the_face_hidden_from_above": 0.92, "widest_opening_from_above_Å": 0.9, "widest_opening_with_one_missing_Å": 2.0, "energy_of_adding_the_first_eV": {"r²SCAN+rVV10": -1.27, "rev-vdW-DF2": -0.99, "optB88-vdW": -1.19, "spread": "0.28 eV (22%)"}, "loss_by_H₂": {"equation": "C₆H₆N* + H₂ → aniline + H*", "note": "In r²SCAN+rVV10 its top is crossed far faster than this, and the rate is set by the escape of what leaves.", "reaction_energy_with_the_by_product_adsorbed_eV": {"r²SCAN+rVV10": -0.02, "rev-vdW-DF2": 0.06, "optB88-vdW": 0.09, "spread": "0.11 eV"}, "reaction_energy_with_the_by_product_in_the_gas_eV": {"r²SCAN+rVV10": 1.66, "optB88-vdW": 1.86}, "vibrations": "calculated", "log10_rate_per_molecule_per_second": {"r²SCAN+rVV10": [-7.4], "rev-vdW-DF2": [-6.9, -3.4, -1.2], "optB88-vdW": [-9.4, -5.4, -2.8]}}, "notes_on_the_results": {"doubts": ["The program warned of the cell with 4 molecules (density in vacuum).", "The program warned of the cell with 5 molecules (density in vacuum).", "The program warned of the cell with 6 molecules (density in vacuum).", "The program warned of the cell with 7 molecules (density in vacuum).", "The program warned of the cell with 8 molecules (density in vacuum).", "The program warned of the cell with 9 molecules (density in vacuum).", "The program warned of the layer with a hole (density in vacuum)."]}}, "Al₂O₃": {"form": "a layer of C₆H₆N from aniline, held by N–Al bonds, in place of some of the face's OH (aniline + OH* → C₆H₆N* + H₂O)", "molecules_in_the_cell": 5, "bonds_to_the_face": {"N–Al": {"for_each_molecule": 1.4, "mean_Å": 1.93}}, "hydrogen_bonds": {"the face's O–H to its N": {"for_each_molecule": 0.4, "mean_Å": 2.1}}, "share_of_the_face_hidden_from_above": 0.94, "widest_opening_from_above_Å": 1.5, "widest_opening_with_one_missing_Å": 2.7, "face's_protons_left_in_the_cell": {"O–H": 3}, "energy_of_adding_the_first_eV": {"r²SCAN+rVV10": 0.14, "rev-vdW-DF2": 0.19, "optB88-vdW": 0.05, "HSE06-D3(BJ)": -0.06, "ωB97M-V": 0.06, "spread": "0.25 eV (179%)"}, "loss_by_heat": {"equation": "C₆H₆N* + H* → aniline", "doubts": ["Some of these results are doubtful; see the notes after them."], "note": "In r²SCAN+rVV10 its top is crossed far faster than this, and the rate is set by the escape of what leaves.", "reaction_energy_with_the_by_product_adsorbed_eV": {"r²SCAN+rVV10": -0.53, "rev-vdW-DF2": -0.49, "optB88-vdW": -0.52, "HSE06-D3(BJ)": -0.57, "ωB97M-V": -0.64, "spread": "0.15 eV (28%)"}, "reaction_energy_with_the_by_product_in_the_gas_eV": {"r²SCAN+rVV10": 1.11, "rev-vdW-DF2": 1.03, "optB88-vdW": 1.32, "HSE06-D3(BJ)": 1.11, "ωB97M-V": 1.23, "spread": "0.29 eV (26%)"}, "vibrations": "calculated", "log10_rate_per_molecule_per_second": {"r²SCAN+rVV10": [4.2, 7.5, 9.5], "rev-vdW-DF2": [5.4, 8.4, 10.2], "optB88-vdW": [6.0, 8.3], "HSE06-D3(BJ)": [3.9, 7.2, 9.2], "ωB97M-V": [2.1, 5.8, 8.1]}, "notes_on_the_results": {"doubts": ["The layer is crowded, in that its weakest molecule gains 0.3 eV less than a lone one in r²SCAN+rVV10. Any one molecule's loss can relieve that, so a fast loss may only thin the layer."]}}, "loss_by_H₂": {"equation": "C₆H₆N* + H₂ → aniline + H*", "doubts": ["Some of these results are doubtful; see the notes after them."], "reaction_energy_with_the_by_product_in_the_gas_eV": {"r²SCAN+rVV10": 1.55, "rev-vdW-DF2": 1.4, "optB88-vdW": 1.68, "HSE06-D3(BJ)": 1.52, "ωB97M-V": 1.68, "spread": "0.28 eV (18%)"}, "vibrations": "calculated", "log10_rate_per_molecule_per_second": {"r²SCAN+rVV10": [-12.8, -9.1, -6.8], "rev-vdW-DF2": [-12.7, -9.0, -6.7], "optB88-vdW": [-12.9, -9.2, -6.8], "HSE06-D3(BJ)": [-13.0, -9.3, -6.9], "ωB97M-V": [-14.3, -10.2, -7.7], "spread": [1.2, 1.0]}, "notes_on_the_results": {"doubts": ["The layer is crowded, in that its weakest molecule gains 0.3 eV less than a lone one in r²SCAN+rVV10. Any one molecule's loss can relieve that, so a fast loss may only thin the layer."]}}, "notes_on_the_results": {"doubts": ["At 200 °C, with the inhibitor at 100 Pa and what it gives off at 0.1 Pa, this layer's free energy is about 1.2 eV a cell above that of the clean face, by r²SCAN+rVV10 and a lone molecule's thermal terms. So it would fill only with more of the inhibitor, or less of that gas."]}}}, "precursor_on_a_full_layer": {"TiN(100)": {"cell": "1.78 nm², with 264 atoms in the slab and its layer, 2×2 k-points and a cutoff of 510 eV", "doubts": ["Some of these results are doubtful; see the notes after them."], "not_searched": ["The products of scission of its Mo–Cl bond didn't keep their bonds as DFT relaxed them."], "whole_molecule": {"held_by": "the charge that it has traded with the surface, with no bond or hydrogen bond, going by distances", "shortest_distances_Å": {"its Cl to an inhibitor's H": 2.63}, "height_of_its_Mo_above_the_undisturbed_layer's_highest_heavy_atom_Å": 3.5, "bader_charge_of_the_bound_molecule_e": -0.64, "binding_energy_eV": {"r²SCAN+rVV10": -1.22, "rev-vdW-DF2": -0.95, "optB88-vdW": -1.17, "spread": "0.27 eV (22%)"}, "vibrations": "estimated", "desorption": {"log10_prefactor_per_second_at_400_C": 16.8, "log10_rate_constant_per_second": {"r²SCAN+rVV10": [6.5, 8.8, 10.3], "rev-vdW-DF2": [9.0, 10.8, 11.9], "optB88-vdW": [7.0, 9.2, 10.6], "spread": [2.5, 2.0]}}}, "notes_on_the_results": {"doubts": ["The whole precursor binds more strongly once it has entered between the inhibitors, which is listed as a reaction.", "The bound precursor is partly or wholly an ion, with no bond to the face or the layer. Such ions repel, so this binding holds only for about one to a cell, and doesn't show that they would fill the sites. No hybrid checked that transfer of charge, which semilocal functionals tend to overstate."]}}, "Al₂O₃": {"note": "These take the layer as given, though r²SCAN+rVV10 doesn't show it to stay at 250 or 400 or 550 °C.", "doubts": ["Some of these results are doubtful; see the notes after them."], "whole_molecule": {"held_by": "no bond or hydrogen bond, going by distances", "shortest_distances_Å": {"its Cl to an inhibitor's H": 2.79}, "height_of_its_Mo_above_the_undisturbed_layer's_highest_heavy_atom_Å": 3.0, "bader_charge_of_the_bound_molecule_e": -0.37, "binding_energy_eV": {"r²SCAN+rVV10": -0.64, "rev-vdW-DF2": -0.56, "optB88-vdW": -0.75, "HSE06-D3(BJ)": -0.61, "spread": "0.19 eV (30%)"}, "vibrations": "estimated", "desorption": {"log10_prefactor_per_second_at_400_C": 16.5, "log10_rate_constant_per_second": {"r²SCAN+rVV10": [11.7, 12.8, "at once"], "rev-vdW-DF2": [12.5, "at once", "at once"], "optB88-vdW": [10.7, 12.0, 12.8], "HSE06-D3(BJ)": [12.0, 13.1, "at once"], "spread": [1.8, null, null]}}}, "notes_on_the_results": {"doubts": ["D3's coefficients for Mo switch near these structures, by a step of about 0.16 eV for each such atom, so HSE06-D3(BJ)'s values are less sure."]}}}, "precursor_on_a_layer_with_one_molecule_missing": {"TiN(100)": {"cell": "1.78 nm², with 251 atoms in the slab and its layer, 2×2 k-points and a cutoff of 510 eV", "doubts": ["Some of these results are doubtful; see the notes after them."], "not_searched": ["No further reaction was searched, since in the learned potential the precursor reacts freely with the face itself."], "whole_molecule": {"held_by": "the charge that it has traded with the surface, with no bond or hydrogen bond, going by distances", "shortest_distances_Å": {"its Cl to an inhibitor's H": 2.71}, "bader_charge_of_the_bound_molecule_e": -0.81, "binding_energy_eV": {"r²SCAN+rVV10": -1.65, "rev-vdW-DF2": -1.14, "optB88-vdW": -1.42, "spread": "0.51 eV (31%)"}, "vibrations": "estimated", "desorption": {"log10_prefactor_per_second_at_400_C": 16.8, "log10_rate_constant_per_second": {"r²SCAN+rVV10": [5.6, 7.6], "rev-vdW-DF2": [7.2, 9.4, 10.7], "optB88-vdW": [7.3, 9.0]}}}, "notes_on_the_results": {"doubts": ["The bound precursor is partly or wholly an ion, with no bond to the face or the layer. Such ions repel, so this binding holds only for about one to a cell, and doesn't show that they would fill the sites. No hybrid checked that transfer of charge, which semilocal functionals tend to overstate."]}}, "Al₂O₃": {"note": "These take the layer as given, though r²SCAN+rVV10 doesn't show it to stay at 250 or 400 or 550 °C.", "doubts": ["Some of these results are doubtful; see the notes after them."], "not_searched": ["The products of scission of its Mo–Cl bond didn't keep their bonds as DFT relaxed them."], "whole_molecule": {"held_by": "no bond or hydrogen bond, going by distances", "shortest_distances_Å": {"its Cl to an inhibitor's H": 2.58}, "height_of_its_Mo_above_the_undisturbed_layer's_highest_heavy_atom_Å": 1.9, "bader_charge_of_the_bound_molecule_e": -0.39, "binding_energy_eV": {"r²SCAN+rVV10": -0.75, "rev-vdW-DF2": -0.62, "optB88-vdW": -0.85, "HSE06-D3(BJ)": -0.74, "spread": "0.23 eV (31%)"}, "vibrations": "estimated", "desorption": {"log10_prefactor_per_second_at_400_C": 16.5, "log10_rate_constant_per_second": {"r²SCAN+rVV10": [10.7, 12.0, 12.8], "rev-vdW-DF2": [12.0, 13.0, "at once"], "optB88-vdW": [9.7, 11.3, 12.2], "HSE06-D3(BJ)": [10.7, 12.1, 12.9], "spread": [2.3, 1.7, null]}}}, "other_reactions": [{"equation": "O–H* + MoCl₅ → O–MoCl₄* + HCl", "doubts": ["Some of these results are doubtful; see the notes after them."], "r²SCAN+rVV10": {"reaction_energy_with_the_by_product_in_the_gas_eV": 0.59}, "notes_on_the_results": {"doubts": ["Its saddle wasn't followed down to the reactants and the products.", "The search drew one of the face's own O atoms 2.7 Å up, and the energies include that. No barrier to that was calculated.", "The search drew one of the face's own O atoms 2.6 Å up in the products, and the energies include that. No barrier to that was calculated.", "Other bonds changed too, or an inhibitor was pushed up, and the energies include that."]}}], "notes_on_the_results": {"doubts": ["D3's coefficients for Mo switch near these structures, by a step of about 0.10 eV for each such atom, so HSE06-D3(BJ)'s values are less sure."]}}}, "comparison": {"about": "These are calculated steps on ideal slabs, and no forecast of whether or where a film grows, even where the methods agree. A rule that we built on such steps called 22 of 50 published cases of selective deposition rightly (44%), where always saying “no selectivity” gets 25. What follows comes from the same states as the rates above. The precursor's uptake is how often an empty site gains it for at least a second. Where the bound molecule stays that long, every collision is assumed to count, less any that a calculated saddle before that state turns back. Otherwise it's the collisions times the chance of its likeliest reaction that leaves its central atom there. It has a range where a product can fall back or carry that atom off, or where the whole molecule, if it ignored its neighbours, would fill most sites but leaves within a second, as the further step that uses that state up takes a second or no time. Where r²SCAN+rVV10 has a by-product leave within that second, its calculated exit is the further step, and gives no range. By our own criterion the inhibitor stays where a lone molecule takes the layer's form within 100 s at 100 Pa, and then can't return to the gas within a second. A form that loses an H to a metal, or an acidic one to a bare metallic nitride's N or a metal's adsorbed O (whose hop to the metal is assumed), stays instead unless it's over 0.2 eV uphill in free energy, with that H adsorbed or gone as H₂ at 0.1 Pa, and always where we lack the H's energy. The layer is then taken to be complete, unless heat removes one of its molecules, or takes one over the top of a scission on a metal (other than a β hydrogen's), within a second, which may only thin it, and the precursor then has no rate. Nor has it where a form that wouldn't last crosses such a top, or loses one of two fragments other than H, sooner than it returns to the gas. Otherwise, where no form stays the surface is taken to be clean, though a few molecules may still break there, and where only another form does, whose layer wasn't calculated, the precursor has no rate. A layer is full by our own cut-off on what a further molecule gains, and a missing molecule's site is as it was before the inhibitor came. Further bonds, cross-links and reactions of a molecule's leftover ligands are left out, and only a few sorts of loss were searched. A form that has given off a by-product is assumed not to return, though on a hydroxylated oxide it might, by taking a neighbouring OH's proton.", "the_inhibitor's_fate": {"TiN(100)": {"note": "These leave out its decomposition, which has no calculated rate.", "r²SCAN+rVV10": ["stays unless it decomposes", "stays unless it decomposes", "stays unless it decomposes"], "rev-vdW-DF2": ["stays unless it decomposes", "stays unless it decomposes", "stays but may not fill its layer"], "optB88-vdW": ["stays unless it decomposes", "stays unless it decomposes", "stays unless it decomposes"]}, "Al₂O₃": {"r²SCAN+rVV10": ["thins or decomposes", "thins or decomposes", "thins or decomposes"], "rev-vdW-DF2": ["reacts too slowly to stay", "thins or decomposes", "thins or decomposes"], "optB88-vdW": ["thins or decomposes", "thins or decomposes", "thins or decomposes"], "HSE06-D3(BJ)": ["thins or decomposes", "thins or decomposes", "thins or decomposes"], "ωB97M-V": ["reacts too slowly to stay", "thins or decomposes", "thins or decomposes"]}}, "log10_of_the_precursor's_uptake_on_TiN(100)_over_that_on_Al₂O₃": {"without the inhibitor": {"r²SCAN+rVV10": [0.0, 0.0, 0.0], "rev-vdW-DF2": [0.0, 0.0, 0.0], "optB88-vdW": [0.0, 0.0, 0.0], "spread": [0.0, 0.0, 0.0]}}, "at_400_C": {"the inhibitor": "By r²SCAN+rVV10, on TiN(100) the inhibitor stays unless it decomposes, and on Al₂O₃ it thins or decomposes. On TiN(100) the layer's form lasts only if the H that it loses is carried off. On TiN(100) no rate is given for the layer's loss by heat. On Al₂O₃ heat removes a better-held molecule of the layer in about 10^-7 s (C₆H₆N* + H* → aniline, +1.1 eV). What that leaves can differ from the calculated gap.", "without the inhibitor": "By r²SCAN+rVV10, on TiN(100) the precursor binds by 6.6 eV and stays, and is assumed to be taken up at every collision, which is an upper limit, as any barrier on its way in is left out. On Al₂O₃ the precursor is taken up by reacting (O–H* + MoCl₅ → O–MoCl₄* + HCl), at about 10^4 s⁻¹. On Al₂O₃ part of that reaction's way has no calculated top, so the rate may be too high. Its calculated uptake is within tenfold on the two by all 3 methods. It's over 1 s⁻¹ on both by all 3 methods."}}, "run_times": {"about": "Measured hours of all the calculations that this pair draws on, most of which other records share. A card is a GPU.", "programs": ["dft", "dft", "PET-MAD-S 1.6.0", "simple-dftd3 1.7"], "r²SCAN+rVV10": {"core_hours": 1332.33}, "rev-vdW-DF2": {"core_hours": 182.35}, "optB88-vdW": {"core_hours": 199.24}, "HSE06-D3(BJ)": {"core_hours": 3.87, "card_hours": 0.25}, "ωB97M-V": {"core_hours": 6.16, "card_hours": 0.19}, "searches, and other runs": {"core_hours": 852.29, "card_hours": 0.3}}}